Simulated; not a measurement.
{"formula": "Nb3PoCl7", "space_group": "P6_3mc", "property": "electric field gradients and quadrupole couplings", "method": {"name": "r²SCAN+rVV10", "program": "dft", "known_error": "In our tests on 74 crystals, 83 quadrupole couplings of various elements lay typically 10% from the measured ones, and within 25% four times in five, though small ones can be far off."}, "notes": ["The gradients are for atoms at rest. Vzz is the tensor's principal value of largest size. A coupling is the size of eQVzz/h, for the isotope's tabulated quadrupole moment Q (Stone, IAEA, INDC(NDS)-0833, 2021). A site's number counts its element's sites in the structure's order.", "Spin–orbit coupling is left out, which can move the gradients at and beside Po. In our tests it moved some heavy elements' by next to nothing, and Bi's in Bi₂Se₃ by over half.", "We haven't compared a gradient at Po with measurement, so the known error doesn't cover it.", "The remaining notes are on the crystal's structure and ground state.", "Nearly all the compounds of Po from which the hull is built are copies of like elements' compounds, so a missing competing phase is likelier than usual."], "caution": "The crystal's structure or ground state is in some doubt; see the notes after the results.", "values": {"sites": {"Nb": {"Vzz_1e21_V_per_m2": -7.87, "asymmetry": 0.2, "isotope": "93Nb", "quadrupole_coupling_size_MHz": 60.9, "highest_NQR_line_MHz": 10.1}, "Po": {"Vzz_1e21_V_per_m2": 8.9, "asymmetry": 0.0}, "Cl1": {"Vzz_1e21_V_per_m2": -3.5, "asymmetry": 0.0, "Vzz_axis": "along c", "isotope": "35Cl", "quadrupole_coupling_size_MHz": 6.91, "highest_NQR_line_MHz": 3.45}, "Cl2": {"Vzz_1e21_V_per_m2": -5.07, "asymmetry": 0.27, "Vzz_axis": "at 90° to its shortest bond (to Nb)", "isotope": "35Cl", "quadrupole_coupling_size_MHz": 10.0, "highest_NQR_line_MHz": 5.07}, "Cl3": {"Vzz_1e21_V_per_m2": 8.44, "asymmetry": 0.6, "Vzz_axis": "at right angles to c", "isotope": "35Cl", "quadrupole_coupling_size_MHz": 16.7, "highest_NQR_line_MHz": 8.83}}}, "structure": {"cell": {"a": 6.895, "c": 13.615}, "sites": [["Nb", "6c", 0.14, 0.86, 0], ["Po", "2a", 0, 0, 0.1637], ["Cl", "2b", "1/3", "2/3", 0.8982], ["Cl", "6c", 0.1668, 0.8332, 0.3851], ["Cl", "6c", 0.4996, 0.5004, 0.0951]], "relaxed_in": "r²SCAN+rVV10", "starting_structure": "a guess, made by putting other elements into another crystal's structure, with its cell estimated from like compounds, by learned potentials and a fit to DFT's volumes"}, "ground_state": {"method": "r²SCAN+rVV10", "program": "dft", "energy_above_hull_meV_per_atom": 18, "magnetic_order": "none"}, "notes_on_the_results": {"notes": ["By Löwdin's projections, Cl1's p orbital along the axis of Vzz holds 1.86 electrons, and the two across it 1.79 each on average; Cl2's p orbital along the axis of Vzz holds 1.81 electrons, and the two across it 1.73 each on average; Cl3's p orbital along the axis of Vzz holds 1.69 electrons, and the two across it 1.84 each on average. These counts move charge from anions to cations, so they compare only between sites with like neighbours, and to about 0.03 electron. In our tests an imbalance of under 0.2 electron followed the gradient poorly.", "The remaining notes are on the crystal's structure and ground state.", "The crystal lies 18 meV per atom above another structure of this formula, one built by analogy with a form of Nb₃TeCl₇, in space group P-3m1.", "Spin–orbit coupling narrows the gap in r²SCAN+rVV10 little, if at all. In our tests on such compounds of Pb, Bi or Po, that gap was typically 20 to 30% narrower than HSE06's, which may itself be too wide."]}, "run_times": {"this_property": ["r²SCAN+rVV10 single point with electric field gradients (22 atoms, 108 k-points): 22 s on 16 vCPUs (Intel Xeon).", "r²SCAN+rVV10 single point (22 atoms, 108 k-points): 41 s on 16 vCPUs (Intel Xeon).", "Together these used 17 vCPU-minutes."]}}